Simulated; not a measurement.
{"formula": "ZrRuTe", "space_group": "F-43m", "property": "Pockels effect", "method": {"name": "r²SCAN perturbation theory for χ⁽²⁾, the Raman tensors, the Born charges and the vibrations at Γ, in a clamped cell at 0 K and at low optical frequency", "program": "The DFT code, with our own scripts for combining those by Veithen, Gonze and Ghosez's formula", "known_error": "In our tests on three crystals whose gaps in r²SCAN are under 1.5 eV, CdSe's r was 0.9 times the measured one, GaAs's 1.4 times, and CuCl's had the wrong sign."}, "notes": ["r is in Voigt's notation, with x, y and z along a, b and c. Symmetry gives the entries that aren't listed, and all change sign in the inverted crystal.", "Each largest value is over all polarisations of the light and directions of the field. The field's sense, which isn't given, is the one that makes r positive, and its parts' signs follow that.", "A field E changes the refractive index n by −n³rE/2.", "A direction in square brackets is a lattice vector's.", "The values leave out spin–orbit coupling.", "The remaining notes are on the crystal's structure and ground state.", "The gap in r²SCAN is typically 20 to 30% too narrow, by our tests."], "structure": {"cell": {"a": 6.292}, "sites": [["Zr", "4a", 0, 0, 0], ["Ru", "4c", 0.25, 0.25, 0.25], ["Te", "4b", 0.5, 0.5, 0.5]], "relaxed_in": "r²SCAN", "starting_structure": "a calculated one from the Open Quantum Materials Database"}, "values": {"largest_r_pm_per_V": 1.09, "largest_n3r_pm_per_V": 68.1, "largest_n3r_over_the_permittivity_along_the_field_pm_per_V": 2.62, "of_the_largest_r": {"light_polarised": "along [111]", "field": "along [111]", "electrons_part_pm_per_V": -0.9, "ions_part_pm_per_V": 1.99, "clamped_permittivity_along_the_field": 25.9, "vibrations_that_give_most": [{"frequency_cm-1": 210, "part_pm_per_V": 2.01, "kinetic_energy": "52% on Ru and 48% on Zr"}]}, "r_pm_per_V": {"r41": -0.95}, "electrons_parts_pm_per_V": {"r41": 0.78}, "ions_parts_pm_per_V": {"r41": -1.72}, "refractive_index": 3.963}, "ground_state": {"method": "r²SCAN", "program": "dft", "energy_above_hull_meV_per_atom": 0, "magnetic_order": "none"}, "notes_on_the_results": {"notes": ["The electrons' response keeps r²SCAN's own gap, which is about 1.5 eV on its k-mesh, though a mesh can miss the band edges. The cell is clamped, as above its acoustic resonances, so the part that a piezoelectric strain adds is left out.", "The product n³r is largest for about the same light and field as r.", "The ratio of n³r to the clamped permittivity along the field is largest for about the same light and field as r."]}, "run_times": {"this_property": ["r²SCAN DFPT Raman tensors and χ⁽²⁾ with their ground state (3 atoms, 5×5×5 k-mesh, 7×7×7 k-mesh for the density and further k-points of its own for the field's response): 23 s on 16 vCPUs (AMD EPYC).", "r²SCAN DFPT Γ-point phonons, permittivity and Born charges with their ground state (3 atoms, 7×7×7 k-mesh, further k-points of its own for the field's response): 22 s on 4 vCPUs (Intel Xeon).", "Together these used 7.6 vCPU-minutes."]}}